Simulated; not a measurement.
{"formula": "Ca5Al", "space_group": "Pnma", "property": "magnetic moments under pressure", "method": {"name": "r²SCAN, from cells of slightly less and more volume with the shape and atoms relaxed, at 0 K", "program": "dft", "known_error": "In our tests of r²SCAN on three strongly magnetic metals, the net moment's fall with pressure was within 12% of the measured one in two of them, but three times too small in YFe₂, and in 29 crystals whose d ln m/d ln V was 1 or more, another meta-GGA found no magnetic order in half, and typically differed by a factor of two in the rest."}, "caution": "Some of these results are doubtful; see the notes after them.", "values": {"log_moment_slope_with_log_volume": -0.2, "hydrostatic_bulk_modulus_GPa": 20.2}, "structure": {"cell": {"a": 8.326, "b": 16.14, "c": 6.846}, "sites": [["Ca", "4c", 0.1087, 0.25, 0.1217], ["Ca", "8d", 0.037, 0.6353, 0.3442], ["Ca", "8d", 0.1824, 0.5596, 0.8565], ["Al", "4c", 0.2586, 0.25, 0.5506]], "relaxed_in": "r²SCAN", "starting_structure": "a calculated one from the Open Quantum Materials Database"}, "ground_state": {"method": "r²SCAN", "program": "dft", "energy_above_hull_meV_per_atom": 39, "magnetic_order": "ferromagnetic", "kind_of_order_is_decided_in_this_method": false}, "notes_on_the_results": {"notes": ["With 2% less and more volume (steps of 0.02 in ln V), and the shape and atoms relaxed, in the same magnetic order, the pressure changes by +0.42 and −0.39 GPa, which is a bulk modulus of 20.2 GPa. Each 1% of volume changes a by 0.19%, b by 0.40% and c by 0.41%.", "The integral of the spin density's size, which is 0.31 μB per atom, changes by +0.46% when squeezed and by −0.34% when stretched, so d ln m/d ln V is −0.20. The net moment changes by +0.032 and −0.035 μB per formula unit.", "Its elastic constants didn't settle whether the structure is mechanically stable, and these results are for it with its symmetry kept.", "The remaining notes are on the crystal's structure and ground state.", "DFT often gives a metal weak moments that the real one lacks, so this one's may not be real."]}, "run_times": {"this_property": ["r²SCAN relaxation in a fixed cell, 8 runs (24 atoms, 108 k-points, spin-polarised): from 95 s (2 steps) to 5.7 min (3 steps) on 16 vCPUs, summing to 25 min."]}}